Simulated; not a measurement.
{"formula": "Pt2NiGe", "space_group": "I4/mcm", "property": "phonon spectrum", "method": {"name": "harmonic phonons by finite displacements in r²SCAN", "program": "Our DFT code for the forces and phonopy 4.13 for the interpolation, with our own scripts for the force constants and sums", "known_error": "In our tests of r²SCAN, 11 of 136 crystals with a measured structure had an imaginary mode, and in 7 crystals whose lowest mode was at 20i to 73i cm⁻¹, VASP's lay within 9 cm⁻¹ of it."}, "notes": ["The force constants are from frozen waves at 4 distinct wavevectors, on a superlattice that is at least 10 Å across.", "The electrons are smeared by 0.15 eV, which weakens any anomaly that comes from the Fermi surface.", "The zone's boundary is listed only where a wave doubles the cell.", "The k-points can move a metal's low modes far: in our tests a denser mesh raised one by half in one metal, and made a large imaginary one real in another.", "The spectrum is that of this magnetic state, and weak moments that the real metal lacks could hide an instability.", "The dispersion's lines are in the reciprocal axes of the conventional cell, and run from Γ up to the wave that doubles the primitive cell. A point with * is interpolated, which is least sure for the lowest branches, and can make a real mode imaginary.", "A negative frequency is an imaginary one.", "Wavevectors q are in the reciprocal axes of the conventional cell.", "The values leave out spin–orbit coupling."], "caution": "Some of these results are doubtful; see the notes after them.", "values": {"has_imaginary_modes": true, "most_imaginary_frequency_cm-1": -57, "most_imaginary_at": "Γ", "highest_frequency_cm-1": 240, "optical_frequencies_at_gamma_cm-1": [-57, -57, 58, 77, 90, 93, 93, 113, 113, 122, 137, 137, 139, 166, 189, 189, 200, 200, 224, 225, 231], "frequencies_at_zone_boundary_cm-1": {"q = (1/2, 1/2, 0)": [-19, 43, 56, 66, 75, 88, 107, 108, 122, 132, 133, 133, 136, 144, 149, 150, 154, 172, 180, 180, 190, 214, 219, 220], "q = (1/2, 0, 1/2)": [19, 19, 45, 45, 61, 61, 110, 110, 117, 117, 126, 126, 136, 136, 159, 159, 173, 173, 178, 178, 209, 209, 220, 220], "q = (0, 0, 1)": [35, 40, 40, 58, 58, 65, 83, 114, 124, 124, 141, 141, 146, 146, 160, 160, 179, 179, 179, 182, 192, 205, 206, 240]}, "dispersion_cm-1": {"(ζ, 0, 0)": {"ζ = 0": [-57, -57, 0, 0, 0, 58, 77, 90, 93, 93, 113, 113, 122, 137, 137, 139, 166, 189, 189, 200, 200, 224, 225, 231], "ζ = 1/4*": [-53, -40, 26, 28, 59, 65, 72, 97, 98, 112, 114, 123, 124, 137, 141, 143, 170, 184, 185, 192, 199, 221, 223, 228], "ζ = 1/2*": [-37, 46, 47, 47, 61, 66, 97, 111, 114, 118, 124, 137, 137, 142, 155, 158, 167, 169, 175, 185, 194, 215, 221, 224], "ζ = 3/4*": [25, 48, 48, 59, 60, 77, 88, 91, 123, 134, 141, 143, 149, 153, 153, 158, 168, 173, 174, 186, 190, 208, 211, 235], "ζ = 1": [35, 40, 40, 58, 58, 65, 83, 114, 124, 124, 141, 141, 146, 146, 160, 160, 179, 179, 179, 182, 192, 205, 206, 240]}, "(ζ, ζ, 0)": {"ζ = 0": [-57, -57, 0, 0, 0, 58, 77, 90, 93, 93, 113, 113, 122, 137, 137, 139, 166, 189, 189, 200, 200, 224, 225, 231], "ζ = 1/8*": [-54, -50, 18, 24, 44, 60, 74, 93, 94, 105, 116, 117, 125, 138, 139, 139, 168, 185, 188, 197, 197, 222, 224, 230], "ζ = 1/4*": [-44, -23, 33, 47, 70, 72, 83, 95, 103, 122, 123, 125, 130, 138, 141, 147, 172, 175, 187, 191, 191, 219, 221, 226], "ζ = 3/8*": [-30, 41, 44, 65, 67, 91, 92, 108, 114, 129, 131, 133, 135, 135, 146, 155, 162, 173, 182, 184, 189, 215, 220, 221], "ζ = 1/2": [-19, 43, 56, 66, 75, 88, 107, 108, 122, 132, 133, 133, 136, 144, 149, 150, 154, 172, 180, 180, 190, 214, 219, 220]}, "(0, 0, ζ)": {"ζ = 0": [-57, -57, 0, 0, 0, 58, 77, 90, 93, 93, 113, 113, 122, 137, 137, 139, 166, 189, 189, 200, 200, 224, 225, 231], "ζ = 1/4*": [-52, -52, 23, 23, 44, 55, 73, 89, 99, 99, 118, 118, 131, 138, 138, 144, 176, 185, 185, 197, 197, 223, 224, 229], "ζ = 1/2*": [-34, -34, 42, 42, 43, 69, 84, 86, 113, 113, 126, 126, 141, 141, 149, 155, 177, 177, 190, 190, 196, 215, 223, 226], "ζ = 3/4*": [26, 26, 37, 54, 54, 66, 84, 106, 123, 123, 135, 135, 143, 143, 167, 167, 168, 170, 182, 182, 204, 205, 213, 235], "ζ = 1": [35, 40, 40, 58, 58, 65, 83, 114, 124, 124, 141, 141, 146, 146, 160, 160, 179, 179, 179, 182, 192, 205, 206, 240]}}, "density_of_states": {"bin_width_cm-1": 20, "percent_of_modes": [1, 4, 8, 8, 6, 8, 14, 11, 14, 8, 8, 5, 0], "percent_imaginary": 3.4}, "mean_frequency_cm-1": null, "zero_point_energy_meV_per_atom": null, "vibrational_entropy_J_per_K_mol_atoms": null, "isochoric_heat_capacity_J_per_K_mol_atoms": null}, "structure": {"cell": {"a": 5.477, "c": 7.443}, "sites": [["Pt", "8h", 0.2238, 0.7238, 0], ["Ni", "4a", 0, 0, 0.25], ["Ge", "4b", 0, 0.5, 0.25]], "relaxed_in": "r²SCAN", "starting_structure": "a calculated one from the Open Quantum Materials Database"}, "ground_state": {"method": "r²SCAN", "program": "our DFT code", "energy_above_hull_meV_per_atom": 54, "magnetic_order": "antiferromagnetic"}, "notes_on_the_results": {"notes": ["The imaginary modes weren't calculated again with more k-points, although too few can make one where the bands are steep.", "There are imaginary modes at 2 of the 4 wavevectors that were calculated. The lowest calculated mode is 57i cm⁻¹ at Γ. It has 67% of its kinetic energy on Pt, 20% on Ni and 13% on Ge. Ni moves furthest. So in r²SCAN the crystal would distort at 0 K, but that functional can invent such a mode in a magnetic metal. In our test it gave a stable ferromagnet (hcp Co) a mode of about 250i cm⁻¹ in two codes, where PBEsol has a real one at 266 cm⁻¹.", "The sums over the modes don't count as values, since they need every mode to be real. With every imaginary mode, which is 3.4% of all, taken as a real one of the same size, the sums over the zone give a mean frequency of 130 cm⁻¹, a zero-point energy of 24.3 meV per atom, and at 298 K an entropy of 40.8 and a heat capacity of 24.0 J/(K·mol of atoms).", "The forces are those of its calculated antiferromagnetic order at 0 K.", "The remaining notes are on the crystal's structure and ground state.", "Another structure of this formula, one from the Materials Project in space group Fmmm, lies 38 meV per atom below the crystal.", "Only some starts reach its moments, and DFT often gives such a metal moments that the real one lacks, so this one's may not be real."]}, "run_times": {"this_property": ["Our DFT code, r²SCAN single point (8 atoms, 10×10×10 k-mesh, spin-polarised): 2.2 min on 4 vCPUs (Intel Xeon).", "Our DFT code, r²SCAN single point, 19 runs (spin-polarised): from 95 s (8 atoms, 10×10×10 k-mesh) to 7.0 min (16 atoms, 500 k-points) on 16 vCPUs (Intel Xeon), summing to 72 min.", "phonopy, phonon spectrum and thermal properties from given force constants (8 atoms): 2 s on 4 vCPUs (AMD EPYC).", "phonopy, phonon density of states from given force constants (8 atoms): 2 s on 4 vCPUs (AMD EPYC).", "phonopy, phonon dispersion from given force constants (8 atoms): 1 s on 4 vCPUs (AMD EPYC).", "Together these used 19 vCPU-hours."]}}